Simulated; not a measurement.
{"formula": "Mg14NiFeO16", "space_group": "Pmmm", "property": "band gap", "method": {"name": "HSE06, without phonons or spin–orbit coupling", "program": "dft", "known_error": "In our tests on 44 magnetic insulators of 3d metals, HSE06 missed the measured gap, mostly an edge of absorption, by 0.7 eV on average, and was usually too wide."}, "notes": ["Excitations within a partly filled d shell can absorb light far below this gap.", "The remaining notes are on the crystal's structure and ground state.", "r²SCAN+U can choose the wrong magnetic order, or give one to a crystal that really has none."], "caution": "The crystal's structure or ground state is in some doubt; see the notes after the results.", "values": {"band_gap_eV": 3.7, "gap_type": null, "least_direct_gap_eV": null, "sizes_of_the_largest_moments_within_atomic_spheres_μB": {"Fe": 3.42, "Ni": 1.67}}, "structure": {"cell": {"a": 4.197, "b": 8.441, "c": 8.437}, "sites": [["Mg", "1a", 0, 0, 0], ["Mg", "1e", 0, 0.5, 0], ["Mg", "2o", 0.5, 0.2494, 0], ["Mg", "2p", 0.5, 0.2463, 0.5], ["Mg", "2s", 0.5, 0, 0.2509], ["Mg", "2t", 0.5, 0.5, 0.2477], ["Mg", "4u", 0, 0.2495, 0.2508], ["Ni", "1c", 0, 0, 0.5], ["Fe", "1g", 0, 0.5, 0.5], ["O", "1b", 0.5, 0, 0], ["O", "1d", 0.5, 0, 0.5], ["O", "1f", 0.5, 0.5, 0], ["O", "1h", 0.5, 0.5, 0.5], ["O", "2m", 0, 0.2491, 0], ["O", "2n", 0, 0.2452, 0.5], ["O", "2q", 0, 0, 0.2484], ["O", "2r", 0, 0.5, 0.2443], ["O", "4v", 0.5, 0.2502, 0.251]], "relaxed_in": "r²SCAN+U (U = 2.4 eV on Ni and 2.5 eV on Fe)", "starting_structure": "a calculated one from the Materials Project"}, "ground_state": {"method": "r²SCAN+U", "program": "dft", "energy_above_hull_meV_per_atom": 9, "band_gap_eV": 2.92, "magnetic_order": "antiferromagnetic"}, "notes_on_the_results": {"notes": ["Whether the gap is direct is left open, since the calculated cell, of 64 atoms, is nearly 32 copies of a smaller one, whose bands it folds together.", "The remaining notes are on the crystal's structure and ground state.", "The lowest calculated mixture of competing phases rests on the fitted energy of Ni, with which that metal's compounds are usually off by 0.1 eV for each of its atoms, and seldom by over 0.3. Alloys and other metal-rich compounds of Ni are left out in r²SCAN+U, and one of them might lower the mixture."]}, "run_times": {"this_property": ["HSE06 single point with band energies (64 atoms, 6 k-points, bands at 5 k-points, spin-polarised): 44 s on 32 vCPUs (AMD EPYC)."]}}